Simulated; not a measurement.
{"formula": "LaAu2InSi", "space_group": "P4/nmm", "property": "band gap", "method": {"name": "HSE06, without phonons or spin–orbit coupling", "program": "dft", "known_error": "In our tests HSE06 closed several narrow gaps, of up to 0.3 eV, and an optical one of 0.75 eV. A zero can also be false where the real crystal has a lower symmetry."}, "structure": {"origin_choice": 2, "cell": {"a": 4.425, "c": 11.05}, "sites": [["La", "2c", 0.25, 0.25, 0.2268], ["Au", "2a", 0.75, 0.25, 0], ["Au", "2c", 0.25, 0.25, 0.659], ["In", "2b", 0.75, 0.25, 0.5], ["Si", "2c", 0.25, 0.25, 0.8774]], "relaxed_in": "r²SCAN", "starting_structure": "a guess, made by putting other elements into a known structure and scaling its cell"}, "values": {"band_gap_eV": 0.0, "band_gap_with_spin_orbit_eV": null}, "ground_state": {"method": "r²SCAN", "program": "dft", "energy_above_hull_meV_per_atom": 0, "band_gap_eV": 0.0, "band_gap_with_spin_orbit_eV": 0.0, "magnetic_order": "none"}, "notes_on_the_results": {"notes": ["HSE06 with spin–orbit coupling wasn't run, since so plain a metal would have no gap with it either."]}, "run_times": {"this_property": ["HSE06 single point with band energies (10 atoms, 72 k-points, bands at 10 k-points): 32 s on 16 vCPUs (Intel Xeon)."]}}